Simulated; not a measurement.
{"material": "amorphous Co₆₅Nb₂₀Fe₁₅", "nominal_atomic_percent": {"Co": 65.0, "Fe": 15.0, "Nb": 20.0}, "how_its_cells_were_made": "The learned potential PET-OMat-S 1.0 cooled 4 melts of about 100 atoms (starting temperature 1800 to 1900 K) at 14 to 45 K/ps, with its pressure corrected to DFT's, to 45% of their starting temperature, and then to 300 K in a few ps. VASP, in r²SCAN at one k-point, with collinear spin from a ferromagnetic start, then relaxed each glass's atoms and volume at 0 K. So fast a quench leaves more disorder than a real glass has, and the composition may really crystallise or unmix.", "cell": "Number 1 of 4. One cell's values scatter about the glass's.", "atoms_in_the_cell": {"Co": 64, "Fe": 15, "Nb": 20}, "structure": {"method": "A learned potential's quench, relaxed in r²SCAN by VASP.", "cubic_cell_side_angstrom": 10.728, "positions_angstrom": {"Co": [[4.92, 9.54, 9.06], [9.7, 9.93, 3.18], [8.51, 7.39, 0.04], [8.94, 0.22, 9.18], [0.41, 6.01, 2.89], [2.52, 5.87, 4.01], [0.61, 10.31, 8.32], [7.98, 4.17, 6.61], [1.58, 3.6, 6.85], [4.73, 6.82, 5.01], [3.28, 4.26, 8.61], [10.67, 8.79, 10.21], [2.0, 10.08, 5.64], [0.6, 6.37, 5.33], [9.59, 7.54, 4.11], [3.86, 9.44, 4.44], [8.67, 1.38, 3.74], [0.08, 3.06, 0.15], [2.42, 3.79, 0.08], [8.83, 6.77, 6.32], [6.06, 2.26, 6.45], [6.65, 0.74, 10.16], [9.18, 4.07, 9.0], [4.67, 5.02, 3.21], [3.22, 3.56, 4.41], [9.82, 1.29, 1.65], [2.21, 0.33, 3.38], [2.53, 5.75, 1.58], [2.33, 6.05, 9.89], [5.57, 4.36, 5.39], [6.31, 6.19, 6.64], [7.92, 8.24, 2.52], [3.16, 9.71, 1.8], [7.3, 10.41, 3.09], [1.69, 7.99, 8.94], [4.51, 0.77, 0.5], [1.71, 6.04, 7.46], [8.19, 1.52, 6.03], [7.16, 9.26, 9.72], [3.53, 5.16, 6.28], [9.28, 10.26, 7.0], [6.29, 6.76, 1.57], [10.27, 4.86, 6.85], [0.69, 10.09, 1.54], [4.89, 0.27, 2.89], [9.39, 5.18, 4.57], [8.69, 5.97, 2.17], [6.56, 4.27, 2.25], [3.77, 1.17, 4.86], [3.95, 7.74, 10.72], [6.87, 8.03, 7.73], [5.82, 3.07, 10.65], [9.96, 2.89, 5.29], [0.52, 1.89, 3.26], [1.92, 1.42, 1.1], [0.11, 0.7, 10.35], [2.97, 9.26, 7.58], [5.92, 8.61, 3.69], [6.02, 0.13, 5.03], [10.41, 6.55, 8.73], [7.44, 2.36, 8.45], [0.91, 4.17, 4.52], [1.64, 1.94, 5.26], [3.82, 2.81, 6.67]], "Fe": [[5.53, 2.42, 4.08], [6.26, 7.1, 9.87], [9.0, 8.5, 8.58], [1.53, 3.75, 2.29], [8.12, 6.05, 8.43], [1.73, 7.89, 0.92], [1.83, 2.07, 9.35], [0.8, 4.34, 8.95], [4.39, 0.22, 6.83], [2.72, 7.6, 5.83], [5.27, 8.75, 6.22], [7.65, 3.5, 4.33], [8.64, 2.17, 10.5], [10.14, 7.95, 1.76], [2.15, 1.0, 7.32]], "Nb": [[8.7, 10.05, 0.77], [10.13, 2.07, 7.78], [4.54, 1.72, 8.93], [7.68, 4.83, 0.11], [6.84, 10.71, 7.63], [5.76, 9.37, 1.02], [9.5, 3.71, 2.41], [1.28, 8.55, 3.65], [4.63, 5.22, 0.18], [4.22, 6.99, 8.14], [8.0, 9.11, 5.34], [6.92, 1.76, 1.8], [4.02, 2.74, 1.9], [7.09, 6.27, 4.12], [0.02, 5.69, 0.41], [5.84, 4.38, 8.24], [4.02, 7.44, 2.61], [10.51, 0.27, 5.21], [0.24, 8.39, 6.67], [2.61, 10.17, 10.11]]}}, "density": {"method": "The volume that VASP's r²SCAN gave after the learned potential's quench.", "known_error": "Against 31 measured amorphous metals it was 3% high on average, and its root-mean-square error in a change was 9%.", "g_per_cm3": 8.7}}